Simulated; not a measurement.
{"material": "amorphous Al₀.₇Ti₀.₃O₁.₆₅ on GaN", "family": "amorphous insulators on GaN and silicon carbide", "design": {"channel": "GaN", "host": "Al", "guest": "Ti", "share": 0.3, "nitrogen": 0}, "what": "one periodic stack of amorphous Al₀.₇Ti₀.₃O₁.₆₅ and GaN(0001), with two interfaces", "formula": "Al32Ga120Ti14H18N120O85", "method": "Quenched from the melt with the learned potential PET-MAD, and partly relaxed in r²SCAN with the channel's inner planes held. The barriers use this stack's line-up, HSE06 edges for the channel, and dielectric-dependent PBE0 edges for the vibrating glass. The channel is two mirrored halves, whose backs are capped with hydrogen and face each other across a gap.", "check_against_measurements": {"summary": "Barriers for holes were compared with 18 photoemission values from three groups, mostly of simple oxides on GaN. A change of insulator within one group's values was 0.63 eV off, against 1.03 eV for predicting no change, but among the metal oxides alone it was hardly better than predicting no change. Barriers for electrons failed the same check (1.6 eV off, no better than no change), and oxynitrides, the interface's own dipole and the other properties are unchecked.", "properties": {"barrier for holes": {"bar": "missed, with an error in a change of 0.63 eV, where 0.5 was allowed and predicting no change gives 1.03", "least_change_taken_as_resolved": "0.65 eV"}}, "failed": {"barrier for electrons": "an error in a change of 1.63 eV, against a bar of 0.50 and 1.60 for predicting no change"}}, "known_limit": "Against 12 measured cases on GaN and SiC, ten of this method's conduction edges were within about 0.8 eV, as often high as low. MgO's was about 3 eV too low, and that of an oxide of Al and Ti 1.5 eV too high. So a change in the barrier for electrons between insulators was no better than predicting none.", "caveats": ["By our own rule, a cell is partly crystallised if its cations' strongest Bragg peak is over half a perfect crystal's. Glassy ones have 0.15 to 0.4 of it, and some lie between.", "The hybrid's gaps of these glasses can miss those of real films by about 2 eV either way. Silica's is 9.9 eV against a measured 8.9 (Afanas'ev and Stesmans, 2000), and MgO's barriers on GaN are 2.3 eV for holes and 0.1 for electrons, against a measured 1.2 and 2.8 (Supardan and colleagues, 2019)."], "why_null": "On GaN, this method put the conduction edge about 3 eV too low for MgO, and 1.5 eV too high for an oxide of Al and Ti, so it gives no barrier for electrons for insulators like those.", "against_photoemission": "This very pair wasn't compared. In the check's Al₀.₆₄Ti₀.₃₆O₁.₆₈ on GaN, the insulator's conduction edge over the channel's valence edge is 1.55 eV above one group's measured value, and the barrier for holes is 0.66 eV above one group's measured value. This design may miss by another amount.", "quench_ps": 13.8, "partly_crystallised": false, "strongest_bragg_peak_of_the_cations": 0.27, "barriers_ev": {"electrons": null, "holes": 1.093}, "r2scan_gap_at_one_k_point_ev": 1.399, "largest_force_left_ev_angstrom": 0.043, "structure_from_learned_potential": {"lattice_angstrom": [[9.567, 5.524, 0.0], [-9.567, 5.524, 0.0], [0.0, 0.0, 45.489]], "sites_fractional": [["Ga", 0.9975, 0.4953, 0.6138], ["Ga", 0.1664, 0.8293, 0.6145], ["Ga", 0.0065, 0.0003, 0.6169], ["Ga", 0.167, 0.332, 0.6154], ["Ga", 0.3323, 0.6624, 0.6152], ["Ga", 0.3343, 0.1649, 0.6123], ["Ga", 0.4965, 0.4937, 0.6168], ["Ga", 0.6674, 0.8325, 0.6187], ["Ga", 0.4979, 0.9995, 0.6191], ["Ga", 0.6629, 0.3305, 0.6171], ["Ga", 0.8319, 0.6655, 0.6174], ["Ga", 0.8317, 0.17, 0.6178], ["N", 0.1661, 0.6631, 0.6013], ["N", 0.3321, 0.9944, 0.6019], ["N", 0.1666, 0.1654, 0.6013], ["N", 0.3341, 0.498, 0.6016], ["N", 0.5004, 0.8328, 0.6041], ["N", 0.5029, 0.3348, 0.6009], ["N", 0.6644, 0.6643, 0.604], ["N", 0.8363, 0.0016, 0.605], ["N", 0.6631, 0.1644, 0.603], ["N", 0.8303, 0.4988, 0.6028], ["N", 0.9983, 0.8308, 0.6025], ["N", 0.9997, 0.3298, 0.6017], ["Ga", 0.1668, 0.6662, 0.5589], ["Ga", 0.334, 0.9987, 0.5593], ["Ga", 0.1661, 0.1664, 0.5589], ["Ga", 0.3338, 0.4996, 0.5593], ["Ga", 0.5006, 0.8339, 0.5605], ["Ga", 0.5015, 0.3347, 0.5589], ["Ga", 0.6662, 0.6664, 0.5605], ["Ga", 0.8338, 0.0005, 0.5608], ["Ga", 0.6658, 0.1663, 0.5602], ["Ga", 0.8322, 0.4999, 0.5598], ["Ga", 0.9994, 0.8329, 0.5596], ["Ga", 0.9998, 0.3323, 0.5593], ["N", 0.0, 0.5, 0.5456], ["N", 0.1667, 0.8333, 0.5456], ["N", 0.0, 0.0, 0.5456], ["N", 0.1667, 0.3333, 0.5456], ["N", 0.3333, 0.6667, 0.5456], ["N", 0.3333, 0.1667, 0.5456], ["N", 0.5, 0.5, 0.5456], ["N", 0.6667, 0.8333, 0.5456], ["N", 0.5, 0.0, 0.5456], ["N", 0.6667, 0.3333, 0.5456], ["N", 0.8333, 0.6667, 0.5456], ["N", 0.8333, 0.1667, 0.5456], ["Ga", 0.0, 0.5, 0.5026], ["Ga", 0.1667, 0.8333, 0.5026], ["Ga", 0.0, 0.0, 0.5026], ["Ga", 0.1667, 0.3333, 0.5026], ["Ga", 0.3333, 0.6667, 0.5026], ["Ga", 0.3333, 0.1667, 0.5026], ["Ga", 0.5, 0.5, 0.5026], ["Ga", 0.6667, 0.8333, 0.5026], ["Ga", 0.5, 0.0, 0.5026], ["Ga", 0.6667, 0.3333, 0.5026], ["Ga", 0.8333, 0.6667, 0.5026], ["Ga", 0.8333, 0.1667, 0.5026], ["N", 0.1667, 0.6667, 0.4885], ["N", 0.3333, 1.0, 0.4885], ["N", 0.1667, 0.1667, 0.4885], ["N", 0.3333, 0.5, 0.4885], ["N", 0.5, 0.8333, 0.4885], ["N", 0.5, 0.3333, 0.4885], ["N", 0.6667, 0.6667, 0.4885], ["N", 0.8333, 1.0, 0.4885], ["N", 0.6667, 0.1667, 0.4885], ["N", 0.8333, 0.5, 0.4885], ["N", 0.0, 0.8333, 0.4885], ["N", 1.0, 0.3333, 0.4885], ["Ga", 0.1667, 0.6667, 0.4455], ["Ga", 0.3333, 1.0, 0.4455], ["Ga", 0.1667, 0.1667, 0.4455], ["Ga", 0.3333, 0.5, 0.4455], ["Ga", 0.5, 0.8333, 0.4455], ["Ga", 0.5, 0.3333, 0.4455], ["Ga", 0.6667, 0.6667, 0.4455], ["Ga", 0.8333, 1.0, 0.4455], ["Ga", 0.6667, 0.1667, 0.4455], ["Ga", 0.8333, 0.5, 0.4455], ["Ga", 0.0, 0.8333, 0.4455], ["Ga", 1.0, 0.3333, 0.4455], ["N", 0.0, 0.5, 0.4314], ["N", 0.1667, 0.8333, 0.4314], ["N", 0.0, 0.0, 0.4314], ["N", 0.1667, 0.3333, 0.4314], ["N", 0.3333, 0.6667, 0.4314], ["N", 0.3333, 0.1667, 0.4314], ["N", 0.5, 0.5, 0.4314], ["N", 0.6667, 0.8333, 0.4314], ["N", 0.5, 0.0, 0.4314], ["N", 0.6667, 0.3333, 0.4314], ["N", 0.8333, 0.6667, 0.4314], ["N", 0.8333, 0.1667, 0.4314], ["Ga", 0.0, 0.5, 0.3884], ["Ga", 0.1667, 0.8333, 0.3884], ["Ga", 0.0, 0.0, 0.3884], ["Ga", 0.1667, 0.3333, 0.3884], ["Ga", 0.3333, 0.6667, 0.3884], ["Ga", 0.3333, 0.1667, 0.3884], ["Ga", 0.5, 0.5, 0.3884], ["Ga", 0.6667, 0.8333, 0.3884], ["Ga", 0.5, 0.0, 0.3884], ["Ga", 0.6667, 0.3333, 0.3884], ["Ga", 0.8333, 0.6667, 0.3884], ["Ga", 0.8333, 0.1667, 0.3884], ["N", 0.1667, 0.6667, 0.3744], ["N", 0.3333, 1.0, 0.3744], ["N", 0.1667, 0.1667, 0.3744], ["N", 0.3333, 0.5, 0.3744], ["N", 0.5, 0.8333, 0.3744], ["N", 0.5, 0.3333, 0.3744], ["N", 0.6667, 0.6667, 0.3744], ["N", 0.8333, 1.0, 0.3744], ["N", 0.6667, 0.1667, 0.3744], ["N", 0.8333, 0.5, 0.3744], ["N", 0.0, 0.8333, 0.3744], ["N", 1.0, 0.3333, 0.3744], ["H", 0.3333, 1.0, 0.3519], ["H", 0.1667, 0.1667, 0.3519], ["H", 0.3333, 0.5, 0.3519], ["H", 0.5, 0.8333, 0.3519], ["H", 0.6667, 0.6667, 0.3519], ["H", 0.6667, 0.1667, 0.3519], ["H", 0.8333, 0.5, 0.3519], ["H", 0.0, 0.8333, 0.3519], ["H", 1.0, 0.3333, 0.3519], ["Ga", 0.9966, 0.4981, 0.9994], ["Ga", 0.169, 0.8399, 0.9996], ["Ga", 0.9979, 0.004, 0.9991], ["Ga", 0.1645, 0.3385, 0.0012], ["Ga", 0.3408, 0.6724, 0.0018], ["Ga", 0.3399, 0.1701, 0.001], ["Ga", 0.5003, 0.5018, 0.0019], ["Ga", 0.6727, 0.8485, 0.9976], ["Ga", 0.5024, 0.9997, 0.9996], ["Ga", 0.6713, 0.3412, 0.0009], ["Ga", 0.84, 0.6726, 0.9998], ["Ga", 0.8389, 0.1723, 0.0009], ["N", 0.1675, 0.6697, 0.0116], ["N", 0.3362, 0.0018, 0.0145], ["N", 0.1692, 0.1697, 0.012], ["N", 0.3347, 0.5024, 0.0157], ["N", 0.5056, 0.8388, 0.0153], ["N", 0.503, 0.3369, 0.0155], ["N", 0.6705, 0.6747, 0.0111], ["N", 0.8367, 0.0045, 0.0152], ["N", 0.6678, 0.1704, 0.0126], ["N", 0.8362, 0.5065, 0.0151], ["N", 0.0035, 0.8401, 0.0141], ["N", 0.0018, 0.3394, 0.0162], ["Ga", 0.1663, 0.6667, 0.0562], ["Ga", 0.3339, 0.9998, 0.0571], ["Ga", 0.1666, 0.1667, 0.0564], ["Ga", 0.3333, 0.5, 0.0578], ["Ga", 0.5016, 0.8344, 0.0574], ["Ga", 0.5005, 0.3336, 0.0578], ["Ga", 0.6677, 0.6688, 0.056], ["Ga", 0.8336, 0.0001, 0.0572], ["Ga", 0.6668, 0.1668, 0.0565], ["Ga", 0.834, 0.501, 0.0574], ["Ga", 0.0006, 0.8345, 0.0569], ["Ga", 0.0001, 0.3342, 0.0578], ["N", 0.0, 0.5, 0.0712], ["N", 0.1667, 0.8333, 0.0712], ["N", 0.0, 0.0, 0.0712], ["N", 0.1667, 0.3333, 0.0712], ["N", 0.3333, 0.6667, 0.0712], ["N", 0.3333, 0.1667, 0.0712], ["N", 0.5, 0.5, 0.0712], ["N", 0.6667, 0.8333, 0.0712], ["N", 0.5, 0.0, 0.0712], ["N", 0.6667, 0.3333, 0.0712], ["N", 0.8333, 0.6667, 0.0712], ["N", 0.8333, 0.1667, 0.0712], ["Ga", 0.0, 0.5, 0.1142], ["Ga", 0.1667, 0.8333, 0.1142], ["Ga", 0.0, 0.0, 0.1142], ["Ga", 0.1667, 0.3333, 0.1142], ["Ga", 0.3333, 0.6667, 0.1142], ["Ga", 0.3333, 0.1667, 0.1142], ["Ga", 0.5, 0.5, 0.1142], ["Ga", 0.6667, 0.8333, 0.1142], ["Ga", 0.5, 0.0, 0.1142], ["Ga", 0.6667, 0.3333, 0.1142], ["Ga", 0.8333, 0.6667, 0.1142], ["Ga", 0.8333, 0.1667, 0.1142], ["N", 0.1667, 0.6667, 0.1283], ["N", 0.3333, 1.0, 0.1283], ["N", 0.1667, 0.1667, 0.1283], ["N", 0.3333, 0.5, 0.1283], ["N", 0.5, 0.8333, 0.1283], ["N", 0.5, 0.3333, 0.1283], ["N", 0.6667, 0.6667, 0.1283], ["N", 0.8333, 1.0, 0.1283], ["N", 0.6667, 0.1667, 0.1283], ["N", 0.8333, 0.5, 0.1283], ["N", 0.0, 0.8333, 0.1283], ["N", 1.0, 0.3333, 0.1283], ["Ga", 0.1667, 0.6667, 0.1713], ["Ga", 0.3333, 1.0, 0.1713], ["Ga", 0.1667, 0.1667, 0.1713], ["Ga", 0.3333, 0.5, 0.1713], ["Ga", 0.5, 0.8333, 0.1713], ["Ga", 0.5, 0.3333, 0.1713], ["Ga", 0.6667, 0.6667, 0.1713], ["Ga", 0.8333, 1.0, 0.1713], ["Ga", 0.6667, 0.1667, 0.1713], ["Ga", 0.8333, 0.5, 0.1713], ["Ga", 0.0, 0.8333, 0.1713], ["Ga", 1.0, 0.3333, 0.1713], ["N", 0.0, 0.5, 0.1854], ["N", 0.1667, 0.8333, 0.1854], ["N", 0.0, 0.0, 0.1854], ["N", 0.1667, 0.3333, 0.1854], ["N", 0.3333, 0.6667, 0.1854], ["N", 0.3333, 0.1667, 0.1854], ["N", 0.5, 0.5, 0.1854], ["N", 0.6667, 0.8333, 0.1854], ["N", 0.5, 0.0, 0.1854], ["N", 0.6667, 0.3333, 0.1854], ["N", 0.8333, 0.6667, 0.1854], ["N", 0.8333, 0.1667, 0.1854], ["Ga", 0.0, 0.5, 0.2284], ["Ga", 0.1667, 0.8333, 0.2284], ["Ga", 0.0, 0.0, 0.2284], ["Ga", 0.1667, 0.3333, 0.2284], ["Ga", 0.3333, 0.6667, 0.2284], ["Ga", 0.3333, 0.1667, 0.2284], ["Ga", 0.5, 0.5, 0.2284], ["Ga", 0.6667, 0.8333, 0.2284], ["Ga", 0.5, 0.0, 0.2284], ["Ga", 0.6667, 0.3333, 0.2284], ["Ga", 0.8333, 0.6667, 0.2284], ["Ga", 0.8333, 0.1667, 0.2284], ["N", 0.1667, 0.6667, 0.2425], ["N", 0.3333, 1.0, 0.2425], ["N", 0.1667, 0.1667, 0.2425], ["N", 0.3333, 0.5, 0.2425], ["N", 0.5, 0.8333, 0.2425], ["N", 0.5, 0.3333, 0.2425], ["N", 0.6667, 0.6667, 0.2425], ["N", 0.8333, 1.0, 0.2425], ["N", 0.6667, 0.1667, 0.2425], ["N", 0.8333, 0.5, 0.2425], ["N", 0.0, 0.8333, 0.2425], ["N", 1.0, 0.3333, 0.2425], ["H", 0.3333, 1.0, 0.2649], ["H", 0.1667, 0.1667, 0.2649], ["H", 0.3333, 0.5, 0.2649], ["H", 0.5, 0.8333, 0.2649], ["H", 0.6667, 0.6667, 0.2649], ["H", 0.6667, 0.1667, 0.2649], ["H", 0.8333, 0.5, 0.2649], ["H", 0.0, 0.8333, 0.2649], ["H", 1.0, 0.3333, 0.2649], ["O", 0.216, 0.926, 0.8013], ["O", 0.1876, 0.0192, 0.7447], ["O", 0.3716, 0.0332, 0.9068], ["Al", 0.3147, 0.1576, 0.7275], ["Ti", 0.0197, 0.9227, 0.8703], ["Al", 0.3461, 0.0047, 0.9448], ["Al", 0.836, 0.5126, 0.9428], ["O", 0.174, 0.8895, 0.9588], ["O", 0.6385, 0.382, 0.8507], ["O", 0.0233, 0.7975, 0.7083], ["Ti", 0.6417, 0.8151, 0.697], ["Al", 0.4224, 0.3125, 0.7963], ["O", 0.6008, 0.4541, 0.7065], ["Al", 0.6461, 0.4578, 0.8841], ["O", 0.4675, 0.4638, 0.6574], ["O", 0.1439, 0.7913, 0.6552], ["O", 0.0421, 0.1069, 0.86], ["Al", 0.1271, 0.1719, 0.678], ["Al", 0.5098, 0.8732, 0.8313], ["O", 0.8083, 0.6092, 0.7478], ["O", 0.0073, 0.8471, 0.905], ["O", 0.6083, 0.4262, 0.7921], ["O", 0.4278, 0.2673, 0.7561], ["O", 0.8445, 0.1853, 0.8544], ["O", 0.6165, 0.9632, 0.8017], ["Al", 0.108, 0.8953, 0.7706], ["O", 0.4552, 0.452, 0.962], ["O", 0.4079, 0.7007, 0.8148], ["O", 0.9596, 0.2075, 0.9147], ["O", 0.863, 0.527, 0.6985], ["O", 0.6744, 0.0065, 0.7015], ["O", 0.0982, 0.5017, 0.9166], ["Al", 0.9884, 0.5624, 0.7892], ["O", 0.2668, 0.1928, 0.8153], ["Al", 0.0553, 0.6544, 0.8509], ["Al", 0.8414, 0.1458, 0.691], ["O", 0.893, 0.1883, 0.9633], ["O", 0.2012, 0.143, 0.918], ["Ti", 0.6331, 0.4563, 0.7484], ["Ti", 0.7553, 0.7498, 0.7555], ["O", 0.4984, 0.3337, 0.9076], ["O", 0.4775, 0.1664, 0.8023], ["Al", 0.3368, 0.5037, 0.9486], ["Al", 0.7301, 0.4263, 0.8186], ["O", 0.5258, 0.0332, 0.7492], ["Al", 0.0225, 0.8367, 0.6715], ["O", 0.6724, 0.3919, 0.9614], ["O", 0.6832, 0.9211, 0.9596], ["O", 0.8282, 0.963, 0.9012], ["Al", 0.016, 0.3547, 0.9393], ["Ti", 0.48, 0.2983, 0.678], ["Al", 0.1777, 0.2495, 0.8399], ["O", 0.9338, 0.8608, 0.7811], ["O", 0.9943, 0.4964, 0.6545], ["O", 0.3959, 0.6724, 0.9634], ["O", 0.6763, 0.858, 0.7456], ["Ti", 0.6734, 0.7887, 0.8844], ["O", 0.3825, 0.4542, 0.7993], ["O", 0.46, 0.9524, 0.9598], ["O", 0.8278, 0.2153, 0.6565], ["Ti", 0.499, 0.0041, 0.6984], ["Ti", 0.3246, 0.0451, 0.8261], ["O", 0.1446, 0.6339, 0.707], ["O", 0.8624, 0.6053, 0.8091], ["Al", 0.8378, 0.3806, 0.6755], ["O", 0.1154, 0.3669, 0.8284], ["O", 0.8229, 0.1598, 0.7609], ["O", 0.6844, 0.3137, 0.7512], ["Ti", 0.6633, 0.0018, 0.7645], ["O", 0.3152, 0.3239, 0.8665], ["Al", 0.9333, 0.3448, 0.838], ["O", 0.6766, 0.8348, 0.6588], ["Ti", 0.4773, 0.6259, 0.7862], ["Al", 0.9117, 0.1261, 0.8805], ["Al", 0.2449, 0.6158, 0.8978], ["O", 0.2864, 0.6147, 0.6548], ["O", 0.2413, 0.4637, 0.7073], ["O", 0.1248, 0.6174, 0.8164], ["O", 0.1846, 0.3241, 0.6553], ["O", 0.4536, 0.1515, 0.7064], ["O", 0.0691, 0.005, 0.6565], ["Al", 0.7574, 0.6024, 0.6916], ["Ti", 0.3195, 0.1781, 0.8926], ["O", 0.3982, 0.1709, 0.9616], ["Ti", 0.3176, 0.637, 0.7212], ["O", 0.9457, 0.4828, 0.8586], ["O", 0.1919, 0.7303, 0.876], ["O", 0.4935, 0.0013, 0.659], ["O", 0.7826, 0.5203, 0.9083], ["Al", 0.1488, 0.6405, 0.6685], ["O", 0.5863, 0.5819, 0.8751], ["O", 0.5878, 0.7523, 0.918], ["O", 0.4123, 0.9485, 0.8469], ["O", 0.4741, 0.6559, 0.697], ["O", 0.3034, 0.5728, 0.863], ["O", 0.8927, 0.6822, 0.9597], ["O", 0.8508, 0.6992, 0.6582], ["O", 0.5823, 0.8467, 0.8625], ["O", 0.6836, 0.7228, 0.7978], ["Al", 0.3301, 0.4886, 0.6737], ["O", 0.96, 0.97, 0.9583], ["O", 0.6711, 0.3526, 0.6586], ["O", 0.3903, 0.831, 0.7076], ["O", 0.831, 0.8372, 0.852], ["O", 0.9756, 0.4809, 0.7544], ["O", 0.8553, 0.378, 0.8057], ["O", 0.7587, 0.7478, 0.7095], ["Al", 0.5077, 0.3398, 0.946], ["O", 0.9391, 0.4506, 0.9606], ["Al", 0.506, 0.8247, 0.9407], ["Al", 0.8444, 0.3141, 0.7461], ["Al", 0.5268, 0.1761, 0.7653], ["Ti", 0.0041, 0.6437, 0.7274], ["O", 0.2283, 0.0311, 0.8625], ["Al", 0.3439, 0.8906, 0.884], ["Ti", 0.8523, 0.765, 0.8168], ["O", 0.8472, 0.2918, 0.7076], ["O", 0.9738, 0.1147, 0.6961], ["O", 0.1695, 0.3853, 0.9621], ["O", 0.3815, 0.1809, 0.6506], ["O", 0.3805, 0.7958, 0.9112], ["O", 0.5735, 0.5893, 0.7534], ["O", 0.019, 0.7935, 0.8435], ["Al", 0.401, 0.4991, 0.8783], ["Al", 0.2394, 0.5561, 0.8274], ["O", 0.0702, 0.723, 0.7648], ["Al", 0.0077, 0.8505, 0.9433], ["Al", 0.8605, 0.0437, 0.9394], ["O", 0.2863, 0.2397, 0.698], ["O", 0.3637, 0.6441, 0.7589], ["O", 0.3415, 0.5182, 0.9118]]}, "structure_after_r2scan": {"lattice_angstrom": [[9.567, 5.524, 0.0], [-9.567, 5.524, 0.0], [0.0, 0.0, 45.489]], "sites_fractional": [["Ga", 0.9968, 0.4933, 0.6143], ["Ga", 0.1657, 0.8274, 0.6149], ["Ga", 0.0064, 0.9983, 0.6169], ["Ga", 0.1656, 0.3289, 0.6152], ["Ga", 0.3314, 0.6598, 0.6157], ["Ga", 0.3343, 0.1633, 0.6131], ["Ga", 0.4948, 0.4908, 0.617], ["Ga", 0.6631, 0.8284, 0.6191], ["Ga", 0.497, 0.9973, 0.6195], ["Ga", 0.6628, 0.3282, 0.6171], ["Ga", 0.8293, 0.6629, 0.6181], ["Ga", 0.8312, 0.1673, 0.6181], ["N", 0.1653, 0.6613, 0.6016], ["N", 0.3317, 0.9927, 0.6022], ["N", 0.1666, 0.163, 0.6013], ["N", 0.3328, 0.4956, 0.6017], ["N", 0.4983, 0.8309, 0.604], ["N", 0.5026, 0.3326, 0.601], ["N", 0.6628, 0.6621, 0.6041], ["N", 0.8344, 0.9978, 0.6057], ["N", 0.6626, 0.1617, 0.6032], ["N", 0.83, 0.4974, 0.603], ["N", 0.9973, 0.8282, 0.6028], ["N", 0.9985, 0.3279, 0.6018], ["Ga", 0.1668, 0.6661, 0.5591], ["Ga", 0.334, 0.9986, 0.5595], ["Ga", 0.1664, 0.1662, 0.559], ["Ga", 0.3337, 0.4996, 0.5594], ["Ga", 0.5001, 0.8338, 0.5606], ["Ga", 0.5014, 0.3344, 0.559], ["Ga", 0.666, 0.6661, 0.5606], ["Ga", 0.8334, 0.9999, 0.561], ["Ga", 0.6656, 0.1659, 0.5603], ["Ga", 0.8322, 0.4999, 0.56], ["Ga", 0.9993, 0.8325, 0.5598], ["Ga", 0.9997, 0.3322, 0.5594], ["N", 0.0, 0.5, 0.5456], ["N", 0.1667, 0.8333, 0.5456], ["N", 0.0, 0.0, 0.5456], ["N", 0.1667, 0.3333, 0.5456], ["N", 0.3333, 0.6667, 0.5456], ["N", 0.3333, 0.1667, 0.5456], ["N", 0.5, 0.5, 0.5456], ["N", 0.6667, 0.8333, 0.5456], ["N", 0.5, 0.0, 0.5456], ["N", 0.6667, 0.3333, 0.5456], ["N", 0.8333, 0.6667, 0.5456], ["N", 0.8333, 0.1667, 0.5456], ["Ga", 0.0, 0.5, 0.5026], ["Ga", 0.1667, 0.8333, 0.5026], ["Ga", 0.0, 0.0, 0.5026], ["Ga", 0.1667, 0.3333, 0.5026], ["Ga", 0.3333, 0.6667, 0.5026], ["Ga", 0.3333, 0.1667, 0.5026], ["Ga", 0.5, 0.5, 0.5026], ["Ga", 0.6667, 0.8333, 0.5026], ["Ga", 0.5, 0.0, 0.5026], ["Ga", 0.6667, 0.3333, 0.5026], ["Ga", 0.8333, 0.6667, 0.5026], ["Ga", 0.8333, 0.1667, 0.5026], ["N", 0.1667, 0.6667, 0.4885], ["N", 0.3333, 1.0, 0.4885], ["N", 0.1667, 0.1667, 0.4885], ["N", 0.3333, 0.5, 0.4885], ["N", 0.5, 0.8333, 0.4885], ["N", 0.5, 0.3333, 0.4885], ["N", 0.6667, 0.6667, 0.4885], ["N", 0.8333, 1.0, 0.4885], ["N", 0.6667, 0.1667, 0.4885], ["N", 0.8333, 0.5, 0.4885], ["N", 0.0, 0.8333, 0.4885], ["N", 1.0, 0.3333, 0.4885], ["Ga", 0.1667, 0.6667, 0.4455], ["Ga", 0.3333, 1.0, 0.4455], ["Ga", 0.1667, 0.1667, 0.4455], ["Ga", 0.3333, 0.5, 0.4455], ["Ga", 0.5, 0.8333, 0.4455], ["Ga", 0.5, 0.3333, 0.4455], ["Ga", 0.6667, 0.6667, 0.4455], ["Ga", 0.8333, 1.0, 0.4455], ["Ga", 0.6667, 0.1667, 0.4455], ["Ga", 0.8333, 0.5, 0.4455], ["Ga", 0.0, 0.8333, 0.4455], ["Ga", 1.0, 0.3333, 0.4455], ["N", 0.0, 0.5, 0.4314], ["N", 0.1667, 0.8333, 0.4314], ["N", 0.0, 0.0, 0.4314], ["N", 0.1667, 0.3333, 0.4314], ["N", 0.3333, 0.6667, 0.4314], ["N", 0.3333, 0.1667, 0.4314], ["N", 0.5, 0.5, 0.4314], ["N", 0.6667, 0.8333, 0.4314], ["N", 0.5, 0.0, 0.4314], ["N", 0.6667, 0.3333, 0.4314], ["N", 0.8333, 0.6667, 0.4314], ["N", 0.8333, 0.1667, 0.4314], ["Ga", 0.0, 0.5, 0.3884], ["Ga", 0.1667, 0.8333, 0.3884], ["Ga", 0.0, 0.0, 0.3884], ["Ga", 0.1667, 0.3333, 0.3884], ["Ga", 0.3333, 0.6667, 0.3884], ["Ga", 0.3333, 0.1667, 0.3884], ["Ga", 0.5, 0.5, 0.3884], ["Ga", 0.6667, 0.8333, 0.3884], ["Ga", 0.5, 0.0, 0.3884], ["Ga", 0.6667, 0.3333, 0.3884], ["Ga", 0.8333, 0.6667, 0.3884], ["Ga", 0.8333, 0.1667, 0.3884], ["N", 0.1667, 0.6667, 0.3744], ["N", 0.3333, 1.0, 0.3744], ["N", 0.1667, 0.1667, 0.3744], ["N", 0.3333, 0.5, 0.3744], ["N", 0.5, 0.8333, 0.3744], ["N", 0.5, 0.3333, 0.3744], ["N", 0.6667, 0.6667, 0.3744], ["N", 0.8333, 1.0, 0.3744], ["N", 0.6667, 0.1667, 0.3744], ["N", 0.8333, 0.5, 0.3744], ["N", 0.0, 0.8333, 0.3744], ["N", 1.0, 0.3333, 0.3744], ["H", 0.3333, 1.0, 0.3519], ["H", 0.1667, 0.1667, 0.3519], ["H", 0.3333, 0.5, 0.3519], ["H", 0.5, 0.8333, 0.3519], ["H", 0.6667, 0.6667, 0.3519], ["H", 0.6667, 0.1667, 0.3519], ["H", 0.8333, 0.5, 0.3519], ["H", 0.0, 0.8333, 0.3519], ["H", 1.0, 0.3333, 0.3519], ["Ga", 0.9949, 0.4972, 0.9993], ["Ga", 0.1676, 0.8398, 0.9996], ["Ga", 0.9966, 0.0035, 0.9991], ["Ga", 0.1635, 0.3379, 0.0012], ["Ga", 0.3394, 0.6716, 0.0016], ["Ga", 0.3394, 0.1698, 0.001], ["Ga", 0.4987, 0.5011, 0.0015], ["Ga", 0.6712, 0.8482, 0.9975], ["Ga", 0.5007, 0.9988, 0.9994], ["Ga", 0.6701, 0.3412, 0.0007], ["Ga", 0.8387, 0.6721, 0.9998], ["Ga", 0.8375, 0.172, 0.0009], ["N", 0.1663, 0.6694, 0.0116], ["N", 0.335, 0.0012, 0.0145], ["N", 0.1686, 0.1693, 0.012], ["N", 0.3338, 0.5021, 0.0156], ["N", 0.5043, 0.8382, 0.0152], ["N", 0.5022, 0.3369, 0.0154], ["N", 0.6691, 0.6741, 0.011], ["N", 0.8356, 0.0043, 0.0152], ["N", 0.6663, 0.1701, 0.0125], ["N", 0.835, 0.5063, 0.0151], ["N", 0.0023, 0.8398, 0.0141], ["N", 0.0008, 0.3389, 0.0161], ["Ga", 0.1661, 0.6667, 0.0561], ["Ga", 0.3338, 0.9998, 0.0571], ["Ga", 0.1665, 0.1667, 0.0563], ["Ga", 0.3332, 0.5, 0.0576], ["Ga", 0.5015, 0.8345, 0.0572], ["Ga", 0.5004, 0.3337, 0.0576], ["Ga", 0.6675, 0.6687, 0.0559], ["Ga", 0.8334, 0.0001, 0.0571], ["Ga", 0.6664, 0.1668, 0.0564], ["Ga", 0.8338, 0.5009, 0.0573], ["Ga", 0.0004, 0.8344, 0.0568], ["Ga", 1.0, 0.3342, 0.0577], ["N", 0.0, 0.5, 0.0712], ["N", 0.1667, 0.8333, 0.0712], ["N", 0.0, 0.0, 0.0712], ["N", 0.1667, 0.3333, 0.0712], ["N", 0.3333, 0.6667, 0.0712], ["N", 0.3333, 0.1667, 0.0712], ["N", 0.5, 0.5, 0.0712], ["N", 0.6667, 0.8333, 0.0712], ["N", 0.5, 0.0, 0.0712], ["N", 0.6667, 0.3333, 0.0712], ["N", 0.8333, 0.6667, 0.0712], ["N", 0.8333, 0.1667, 0.0712], ["Ga", 0.0, 0.5, 0.1142], ["Ga", 0.1667, 0.8333, 0.1142], ["Ga", 0.0, 0.0, 0.1142], ["Ga", 0.1667, 0.3333, 0.1142], ["Ga", 0.3333, 0.6667, 0.1142], ["Ga", 0.3333, 0.1667, 0.1142], ["Ga", 0.5, 0.5, 0.1142], ["Ga", 0.6667, 0.8333, 0.1142], ["Ga", 0.5, 0.0, 0.1142], ["Ga", 0.6667, 0.3333, 0.1142], ["Ga", 0.8333, 0.6667, 0.1142], ["Ga", 0.8333, 0.1667, 0.1142], ["N", 0.1667, 0.6667, 0.1283], ["N", 0.3333, 1.0, 0.1283], ["N", 0.1667, 0.1667, 0.1283], ["N", 0.3333, 0.5, 0.1283], ["N", 0.5, 0.8333, 0.1283], ["N", 0.5, 0.3333, 0.1283], ["N", 0.6667, 0.6667, 0.1283], ["N", 0.8333, 1.0, 0.1283], ["N", 0.6667, 0.1667, 0.1283], ["N", 0.8333, 0.5, 0.1283], ["N", 0.0, 0.8333, 0.1283], ["N", 1.0, 0.3333, 0.1283], ["Ga", 0.1667, 0.6667, 0.1713], ["Ga", 0.3333, 1.0, 0.1713], ["Ga", 0.1667, 0.1667, 0.1713], ["Ga", 0.3333, 0.5, 0.1713], ["Ga", 0.5, 0.8333, 0.1713], ["Ga", 0.5, 0.3333, 0.1713], ["Ga", 0.6667, 0.6667, 0.1713], ["Ga", 0.8333, 1.0, 0.1713], ["Ga", 0.6667, 0.1667, 0.1713], ["Ga", 0.8333, 0.5, 0.1713], ["Ga", 0.0, 0.8333, 0.1713], ["Ga", 1.0, 0.3333, 0.1713], ["N", 0.0, 0.5, 0.1854], ["N", 0.1667, 0.8333, 0.1854], ["N", 0.0, 0.0, 0.1854], ["N", 0.1667, 0.3333, 0.1854], ["N", 0.3333, 0.6667, 0.1854], ["N", 0.3333, 0.1667, 0.1854], ["N", 0.5, 0.5, 0.1854], ["N", 0.6667, 0.8333, 0.1854], ["N", 0.5, 0.0, 0.1854], ["N", 0.6667, 0.3333, 0.1854], ["N", 0.8333, 0.6667, 0.1854], ["N", 0.8333, 0.1667, 0.1854], ["Ga", 0.0, 0.5, 0.2284], ["Ga", 0.1667, 0.8333, 0.2284], ["Ga", 0.0, 0.0, 0.2284], ["Ga", 0.1667, 0.3333, 0.2284], ["Ga", 0.3333, 0.6667, 0.2284], ["Ga", 0.3333, 0.1667, 0.2284], ["Ga", 0.5, 0.5, 0.2284], ["Ga", 0.6667, 0.8333, 0.2284], ["Ga", 0.5, 0.0, 0.2284], ["Ga", 0.6667, 0.3333, 0.2284], ["Ga", 0.8333, 0.6667, 0.2284], ["Ga", 0.8333, 0.1667, 0.2284], ["N", 0.1667, 0.6667, 0.2425], ["N", 0.3333, 1.0, 0.2425], ["N", 0.1667, 0.1667, 0.2425], ["N", 0.3333, 0.5, 0.2425], ["N", 0.5, 0.8333, 0.2425], ["N", 0.5, 0.3333, 0.2425], ["N", 0.6667, 0.6667, 0.2425], ["N", 0.8333, 1.0, 0.2425], ["N", 0.6667, 0.1667, 0.2425], ["N", 0.8333, 0.5, 0.2425], ["N", 0.0, 0.8333, 0.2425], ["N", 1.0, 0.3333, 0.2425], ["H", 0.3333, 1.0, 0.2649], ["H", 0.1667, 0.1667, 0.2649], ["H", 0.3333, 0.5, 0.2649], ["H", 0.5, 0.8333, 0.2649], ["H", 0.6667, 0.6667, 0.2649], ["H", 0.6667, 0.1667, 0.2649], ["H", 0.8333, 0.5, 0.2649], ["H", 0.0, 0.8333, 0.2649], ["H", 1.0, 0.3333, 0.2649], ["O", 0.2012, 0.9235, 0.8003], ["O", 0.184, 0.006, 0.7413], ["O", 0.3655, 0.0303, 0.9066], ["Al", 0.314, 0.1527, 0.7267], ["Ti", 0.0143, 0.9201, 0.8696], ["Al", 0.3437, 0.0037, 0.9445], ["Al", 0.8332, 0.5124, 0.9426], ["O", 0.1712, 0.8897, 0.9588], ["O", 0.6368, 0.3812, 0.8504], ["O", 0.9863, 0.7767, 0.7073], ["Ti", 0.6068, 0.7983, 0.6972], ["Al", 0.4179, 0.3077, 0.797], ["O", 0.6076, 0.456, 0.7058], ["Al", 0.6433, 0.4569, 0.8838], ["O", 0.4591, 0.4528, 0.657], ["O", 0.1418, 0.7882, 0.6558], ["O", 0.0377, 0.105, 0.8602], ["Al", 0.1272, 0.1675, 0.6784], ["Al", 0.5028, 0.8709, 0.8314], ["O", 0.7995, 0.6072, 0.7456], ["O", 0.0054, 0.8505, 0.905], ["O", 0.6035, 0.4173, 0.7916], ["O", 0.4206, 0.26, 0.7562], ["O", 0.8394, 0.1835, 0.8546], ["O", 0.6116, 0.972, 0.8031], ["Al", 0.098, 0.8915, 0.7689], ["O", 0.451, 0.4493, 0.9617], ["O", 0.4045, 0.7014, 0.8137], ["O", 0.9582, 0.2073, 0.9146], ["O", 0.8635, 0.518, 0.699], ["O", 0.6768, 0.005, 0.7022], ["O", 0.0965, 0.5027, 0.9173], ["Al", 0.9834, 0.5588, 0.7893], ["O", 0.2593, 0.188, 0.8152], ["Al", 0.0518, 0.6518, 0.8506], ["Al", 0.8445, 0.1409, 0.6916], ["O", 0.8877, 0.1868, 0.963], ["O", 0.2057, 0.1509, 0.9189], ["Ti", 0.6262, 0.4499, 0.7475], ["Ti", 0.7432, 0.7464, 0.7556], ["O", 0.4966, 0.3309, 0.9073], ["O", 0.4684, 0.1596, 0.8028], ["Al", 0.3327, 0.5014, 0.948], ["Al", 0.7267, 0.4235, 0.8182], ["O", 0.5166, 0.0276, 0.7494], ["Al", 0.0186, 0.8331, 0.6711], ["O", 0.6698, 0.3922, 0.9614], ["O", 0.6797, 0.9181, 0.9594], ["O", 0.821, 0.9625, 0.9013], ["Al", 0.0127, 0.3535, 0.9392], ["Ti", 0.4864, 0.301, 0.6774], ["Al", 0.1727, 0.2476, 0.8397], ["O", 0.924, 0.857, 0.7796], ["O", 0.9938, 0.4928, 0.655], ["O", 0.3929, 0.6701, 0.9632], ["O", 0.6442, 0.8384, 0.7496], ["Ti", 0.6688, 0.7871, 0.8843], ["O", 0.3824, 0.4515, 0.8025], ["O", 0.4567, 0.9502, 0.9597], ["O", 0.8303, 0.2095, 0.657], ["Ti", 0.504, 0.0007, 0.699], ["Ti", 0.3127, 0.0382, 0.8257], ["O", 0.1561, 0.6562, 0.7074], ["O", 0.8573, 0.602, 0.8079], ["Al", 0.8369, 0.374, 0.6757], ["O", 0.1107, 0.3651, 0.8283], ["O", 0.8175, 0.1525, 0.7609], ["O", 0.6799, 0.3077, 0.7512], ["Ti", 0.6543, 0.9977, 0.7657], ["O", 0.3105, 0.3222, 0.8662], ["Al", 0.9289, 0.3421, 0.8379], ["O", 0.6434, 0.8147, 0.6592], ["Ti", 0.4692, 0.6174, 0.7861], ["Al", 0.9071, 0.1249, 0.8805], ["Al", 0.2408, 0.6141, 0.8976], ["O", 0.2854, 0.6113, 0.6552], ["O", 0.2085, 0.4512, 0.7053], ["O", 0.1217, 0.6164, 0.816], ["O", 0.1787, 0.3155, 0.655], ["O", 0.454, 0.148, 0.7059], ["O", 0.0687, 0.0025, 0.6566], ["Al", 0.7787, 0.6213, 0.6964], ["Ti", 0.3169, 0.1779, 0.8924], ["O", 0.3976, 0.1697, 0.9617], ["Ti", 0.3067, 0.6181, 0.7216], ["O", 0.9412, 0.4807, 0.8581], ["O", 0.1851, 0.7272, 0.8764], ["O", 0.4916, 0.9959, 0.6599], ["O", 0.7786, 0.5207, 0.9083], ["Al", 0.148, 0.6368, 0.6689], ["O", 0.5815, 0.5793, 0.875], ["O", 0.5842, 0.7483, 0.9179], ["O", 0.4019, 0.9425, 0.8467], ["O", 0.4554, 0.6166, 0.6992], ["O", 0.2997, 0.5726, 0.8625], ["O", 0.89, 0.682, 0.9596], ["O", 0.8468, 0.6979, 0.6588], ["O", 0.5766, 0.8447, 0.8624], ["O", 0.6774, 0.7151, 0.7984], ["Al", 0.3202, 0.4749, 0.6744], ["O", 0.9573, 0.9695, 0.9584], ["O", 0.6703, 0.3431, 0.6585], ["O", 0.4255, 0.8182, 0.7075], ["O", 0.8259, 0.8343, 0.8518], ["O", 0.9711, 0.477, 0.7539], ["O", 0.8526, 0.3757, 0.8053], ["O", 0.7385, 0.7507, 0.7109], ["Al", 0.5049, 0.3381, 0.9456], ["O", 0.9354, 0.4491, 0.9607], ["Al", 0.5026, 0.8223, 0.9402], ["Al", 0.839, 0.3071, 0.7462], ["Al", 0.5224, 0.1723, 0.7661], ["Ti", 0.001, 0.6347, 0.7276], ["O", 0.2213, 0.0271, 0.8624], ["Al", 0.3375, 0.8873, 0.8839], ["Ti", 0.8477, 0.7616, 0.8164], ["O", 0.8461, 0.2851, 0.708], ["O", 0.9762, 0.1095, 0.6973], ["O", 0.1663, 0.3839, 0.9622], ["O", 0.3814, 0.1766, 0.6512], ["O", 0.3769, 0.7938, 0.911], ["O", 0.5627, 0.5767, 0.7542], ["O", 0.0119, 0.7878, 0.8431], ["Al", 0.3965, 0.498, 0.8776], ["Al", 0.2362, 0.5542, 0.8267], ["O", 0.0623, 0.7187, 0.7644], ["Al", 0.0047, 0.8502, 0.9431], ["Al", 0.8567, 0.0429, 0.9392], ["O", 0.2879, 0.2431, 0.6983], ["O", 0.3359, 0.6074, 0.7597], ["O", 0.3378, 0.5161, 0.9113]]}, "definitions": "The barrier for holes is the channel's valence edge less the insulator's, and that for electrons is the insulator's conduction edge less the channel's. By our own rule, the glass's valence edge passes over one filled level for every 20 anions, which in oxides usually puts it 0.2 to 0.7 eV under the highest, and with nitrogen can put it further. Its conduction edge passes over up to as many empty levels that are spread over fewer than ten atoms.", "run_times": ["r²SCAN and HSE06 on the channel's crystal (4 atoms): 11 s on 16 vCPUs (Intel Xeon).", "melt, quench and vibrations of the glass with PET-MAD, 6 runs (114 atoms): 2,612 to 3,048 s each on 4 vCPUs (AMD EPYC).", "r²SCAN relaxation of the glass in the DFT code, 6 runs (114 atoms): 104 to 600 s each on 16 vCPUs (AMD EPYC, Intel Xeon).", "levels of the glass in the DFT code, once with HSE06 and twice with dielectric-dependent PBE0, 6 runs (114 atoms): 201 to 953 s each on 16 vCPUs (AMD EPYC).", "melt and quench of the insulator on the channel with PET-MAD, 10 runs (299 atoms): 693 to 1,829 s each on 16 vCPUs (AMD EPYC, Intel Xeon).", "r²SCAN relaxation of the stack in the DFT code, 10 runs (389 atoms): 298 to 948 s each on 16 vCPUs (AMD EPYC, Intel Xeon)."]}